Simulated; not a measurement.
{"formula": "Be2SiO4", "space_group": "R-3", "property": "the elastic constants, and the bulk, shear and Young's moduli", "method": {"name": "small strains, starting from the crystal as relaxed in vdW-DF-cx", "program": "VASP 6.6.1", "run_in": "vdW-DF-cx", "as_run": ["VASP strained the relaxed crystal, in vdW-DF-cx."], "in_general": "The cell is strained slightly along each independent direction, its atoms are relaxed, and the elastic constants are read from the stresses, in the ground state's own method and magnetic order. The moduli are Hill's means for a dense polycrystal at 0 K. They say how a perfect crystal gives at first, and nothing of when it yields or breaks. Our DFT code, VASP or ABINIT gives the forces and stresses, and our own scripts fit the constants to them. Outside our DFT code they also relax the atoms, and they correct VASP's stress for its cutoff."}, "notes": ["VASP strained the relaxed crystal, in vdW-DF-cx."], "structure": {"cell": {"a": 12.538, "c": 8.288}, "sites": [["Be", "18f", 0.0163, 0.2104, 0.4156], ["Be", "18f", 0.0179, 0.212, 0.0845], ["Si", "18f", 0.0165, 0.212, 0.7499], ["O", "18f", 0.0003, 0.6674, 0.5834], ["O", "18f", 0.0873, 0.2091, 0.5844], ["O", "18f", 0.0885, 0.2097, 0.2498], ["O", "18f", 0.0884, 0.2102, 0.9155]], "relaxed_in": "vdW-DF-cx", "starting_structure": "a measured one from the Crystallography Open Database"}, "values": {"bulk_modulus_in_GPa": 175, "shear_modulus_in_GPa": 94, "Young's_modulus_in_GPa": 239}, "notes_on_the_results": {"notes": ["Elastic constants in GPa (atoms relaxed under strains of about 1%, x along a and y in the plane of a and b): C₁₁ = 304, C₁₂ = 130, C₁₃ = 82.9, C₃₃ = 371, C₄₄ = 81.9, C₁₄ = 0.4, C₁₅ = −0.1.", "A polycrystal, by Hill's mean: bulk modulus 175 GPa, shear modulus 93.8 GPa, Young's modulus 239 GPa, Poisson's ratio 0.27."]}, "run_times": {"this_calculation": ["The learned potential PET-OMat, finite-difference Hessian to precondition DFT's relaxation, 5 runs (42 atoms): 12 to 27 s each on 4 vCPUs (AMD EPYC), summing to 1.9 min.", "VASP, vdW-DF-cx relaxation in a fixed cell for the elastic constants, 5 runs (42 atoms, 4×4×4 k-mesh): from 3.7 min (2 steps) to 16 min (3 steps) on 32 vCPUs, summing to 54 min.", "Together these used 29 vCPU-hours."]}}